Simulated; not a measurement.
{"formula": "Rh2InSi", "space_group": "P4/mmm", "property": "plasma frequency and Fermi velocity", "method": {"name": "r²SCAN", "program": "The DFT code and BoltzTraP2 26.3.1", "known_error": "In our tests on 28 metals, its plasma frequencies missed the measured ones by 13% in the median and were mostly too high, most of all in the magnets Fe and FeSn, at 1.7 and 2.6 times the measured."}, "notes": ["BoltzTraP2 interpolated the bands from 765 irreducible k-points. The sums over the Fermi surface are at 300 K, without spin–orbit coupling. The plasma frequency is Drude's, unscreened. All electrons are taken to have one mean free path λ, which isn't calculated. Correlations that make electrons heavier are left out."], "structure": {"cell": {"a": 2.895, "c": 6.972}, "sites": [["Rh", "2g", 0, 0, 0.2975], ["In", "1c", 0.5, 0.5, 0], ["Si", "1d", 0.5, 0.5, 0.5]], "relaxed_in": "r²SCAN", "starting_structure": "a calculated one from the Alexandria database"}, "values": {"plasma_frequency_eV": 5.27, "rms_fermi_velocity_1e5_m_per_s": 7.4, "resistivity_times_mean_free_path_1e-16_ohm_m2": 15.1, "lowest_plasma_frequency_eV": 4.87, "highest_plasma_frequency_eV": 5.98, "resistivity_times_mean_free_path_along_best_axis_1e-16_ohm_m2": 12.4, "resistivity_times_mean_free_path_along_worst_axis_1e-16_ohm_m2": 17.1}, "ground_state": {"method": "r²SCAN", "program": "dft", "energy_above_hull_meV_per_atom": 38, "magnetic_order": "none"}, "notes_on_the_results": {"notes": ["The plasma frequency is 4.87 eV in the ab plane and 5.98 along c, with a root mean square of 5.27. On their own k-mesh, these sums have 0.28 states per eV and atom at the Fermi level.", "The resistivity times λ is 17.1 × 10⁻¹⁶ Ω m² in the ab plane and 12.4 along c, with a harmonic mean of 15.1.", "The remaining notes are on the crystal's structure and ground state.", "Another structure of this formula, one from Alexandria in space group Pmmn, lies 21 meV per atom below the crystal."]}, "run_times": {"this_property": ["r²SCAN single point with band energies, 5 runs (4 atoms, 726 k-points): from 12 s (bands at 320 k-points) to 20 s (bands at 765 k-points) on 4 vCPUs (Intel Xeon), summing to 74 s.", "BoltzTraP2, band interpolation and Boltzmann transport, 3 runs (4 atoms, 6 bands): from 11 s (315 irreducible k-points) to 14 s (765 irreducible k-points) on 4 vCPUs (Intel Xeon), summing to 39 s.", "Together these used 7.5 vCPU-minutes."]}}